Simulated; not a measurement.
{"material": "amorphous Hf₀.₉Si₀.₁O₂ on Si₃Ge", "family": "amorphous insulators on silicon, germanium and other cubic channels", "design": {"channel": "Si3Ge", "host": "Hf", "guest": "Si", "share": 0.1, "nitrogen": 0}, "what": "one cell of amorphous Hf₀.₉Si₀.₁O₂", "formula": "Hf30O66Si3", "method": "Quenched from the melt with the learned potential PET-MAD, which also gave the vibrations, and relaxed with its cell in r²SCAN (our DFT code). The gap with vibrations is from one snapshot, so its difference from the gap at rest is noisy. A gap is at Γ. It passes over one filled level for every 20 anions, and up to as many empty ones that are spread over fewer than ten atoms. The optical permittivity is from r²SCAN in VASP.", "check_against_measurements": {"summary": "This method failed its check, against internal photoemission from one group on 12 channels and photoemission from seven groups on silicon. Between channels, a change in the insulator's conduction edge over the channel's valence edge was 0.68 eV off (root mean square), where 0.5 was allowed and predicting no change gives 0.70. A change of insulator was 0.69 eV off for electrons, against 0.64, and 0.87 for holes, against 0.92. Without silica, both were about twice as far off as predicting no change. Against internal photoemission, the conduction edges of insulators other than silica lay 0.5 eV too low on silicon, on average, and 0.5 eV too high on germanium. Barriers for holes were 0.7 eV too high on average, and Al₂O₃'s and HfO₂'s on silicon 0.9 to 2.3 eV too high. Nine of the alloy channels weren't compared, SiGe among them. The channel's gap, which the barrier for electrons subtracts, is unchecked, as are the density, the permittivity and the bonds.", "properties": {}}, "caveats": ["By our own rule, a cell is partly crystallised if its cations' strongest Bragg peak is over half a perfect crystal's. Glassy ones have 0.15 to 0.4 of it, and some lie between.", "The hybrid's gaps of these glasses can miss those of real films by about 2 eV either way. Silica's is 9.9 eV against a measured 8.9 (Afanas'ev and Stesmans, 2000)."], "quench_ps": 13.8, "partly_crystallised": false, "density_g_cm3": 7.673, "optical_permittivity_zz": 3.608, "gap_ev": {"r2scan": 4.45, "hse06": 5.526, "dielectric_dependent_pbe0": 6.54, "dielectric_dependent_pbe0_with_vibrations": 6.087}, "cations": {"Hf": {"anions_around": 6.067, "median_bond_angstrom": 2.095}, "Si": {"anions_around": 4.0, "median_bond_angstrom": 1.628}}, "largest_force_left_ev_angstrom": 0.049, "structure_from_learned_potential": {"lattice_angstrom": [[11.205, 0.0, 0.0], [0.0, 11.205, 0.0], [0.0, 0.0, 11.205]], "sites_fractional": [["Hf", 0.7142, 0.4868, 0.6663], ["O", 0.878, 0.4241, 0.6339], ["O", 0.3253, 0.5495, 0.8954], ["O", 0.3095, 0.0105, 0.8454], ["Hf", 0.3035, 0.8866, 0.4373], ["Hf", 0.7257, 0.6295, 0.914], ["Hf", 0.3808, 0.2236, 0.4041], ["Hf", 0.3809, 0.548, 0.5777], ["O", 0.9073, 0.6209, 0.8824], ["O", 0.6729, 0.9304, 0.1331], ["O", 0.6837, 0.6591, 0.7283], ["Hf", 0.1152, 0.6549, 0.3927], ["O", 0.3885, 0.3676, 0.5392], ["O", 0.1378, 0.8442, 0.363], ["O", 0.1667, 0.4251, 0.0922], ["Hf", 0.9905, 0.9595, 0.3697], ["Hf", 0.346, 0.0237, 0.681], ["O", 0.765, 0.0924, 0.5789], ["Hf", 0.736, 0.3107, 0.9708], ["O", 0.7783, 0.6394, 0.0875], ["O", 0.8893, 0.5985, 0.3173], ["O", 0.6769, 0.827, 0.5123], ["O", 0.173, 0.5867, 0.2388], ["O", 0.474, 0.0849, 0.0614], ["O", 0.2227, 0.5264, 0.6814], ["Hf", 0.5676, 0.7673, 0.6442], ["O", 0.9265, 0.881, 0.522], ["O", 0.7361, 0.8099, 0.9362], ["Hf", 0.823, 0.7287, 0.4432], ["Hf", 0.0304, 0.9232, 0.6585], ["Hf", 0.2451, 0.6692, 0.7932], ["O", 0.7151, 0.4539, 0.8532], ["O", 0.5103, 0.6467, 0.5035], ["O", 0.2456, 0.2019, 0.9981], ["Hf", 0.4863, 0.4572, 0.8949], ["Hf", 0.9044, 0.4595, 0.4536], ["O", 0.8387, 0.2414, 0.8243], ["Hf", 0.1948, 0.352, 0.7283], ["O", 0.3589, 0.3175, 0.7944], ["O", 0.5594, 0.2835, 0.9067], ["Hf", 0.8777, 0.2413, 0.2229], ["O", 0.1684, 0.6857, 0.9676], ["O", 0.8798, 0.8351, 0.3037], ["O", 0.7512, 0.5643, 0.5036], ["O", 0.4147, 0.5954, 0.1895], ["Si", 0.9054, 0.115, 0.8567], ["Hf", 0.503, 0.2799, 0.6681], ["O", 0.7262, 0.1906, 0.1217], ["O", 0.0823, 0.4699, 0.4176], ["O", 0.5008, 0.1614, 0.5275], ["O", 0.0648, 0.2786, 0.6188], ["O", 0.2709, 0.6597, 0.4763], ["Hf", 0.4915, 0.4007, 0.1983], ["O", 0.109, 0.7884, 0.7642], ["O", 0.682, 0.7102, 0.2857], ["Hf", 0.6239, 0.0136, 0.5198], ["Hf", 0.0876, 0.2727, 0.0157], ["O", 0.8972, 0.8599, 0.7797], ["O", 0.6533, 0.4232, 0.0994], ["O", 0.651, 0.9024, 0.7363], ["O", 0.4196, 0.8242, 0.3253], ["O", 0.4566, 0.913, 0.5779], ["O", 0.1904, 0.2504, 0.4123], ["O", 0.0014, 0.1217, 0.96], ["O", 0.0623, 0.0659, 0.5068], ["O", 0.3222, 0.0529, 0.3977], ["Hf", 0.1611, 0.3933, 0.276], ["O", 0.5839, 0.4996, 0.3149], ["Hf", 0.8616, 0.2343, 0.6218], ["Hf", 0.5098, 0.676, 0.3209], ["O", 0.3356, 0.3783, 0.2974], ["Hf", 0.7407, 0.5355, 0.228], ["O", 0.9118, 0.0754, 0.2721], ["Hf", 0.2725, 0.5639, 0.0749], ["O", 0.0577, 0.2633, 0.2071], ["O", 0.5159, 0.4734, 0.7015], ["O", 0.6775, 0.3107, 0.6355], ["Hf", 0.6002, 0.0796, 0.1825], ["O", 0.7899, 0.0316, 0.8859], ["O", 0.3969, 0.6985, 0.7041], ["Hf", 0.7962, 0.814, 0.14], ["O", 0.9031, 0.2732, 0.4538], ["O", 0.8143, 0.3895, 0.2994], ["O", 0.6258, 0.0338, 0.3535], ["O", 0.0943, 0.3612, 0.8605], ["O", 0.9773, 0.6559, 0.5105], ["O", 0.8957, 0.3269, 0.0573], ["O", 0.5529, 0.6085, 0.9458], ["Hf", 0.0021, 0.7556, 0.9156], ["O", 0.504, 0.2327, 0.27], ["O", 0.2526, 0.171, 0.6224], ["Hf", 0.3971, 0.155, 0.9248], ["O", 0.4832, 0.122, 0.7512], ["O", 0.3997, 0.413, 0.0483], ["Si", 0.136, 0.188, 0.53], ["O", 0.2131, 0.9175, 0.6048], ["O", 0.9683, 0.082, 0.7269], ["Si", 0.7627, 0.9019, 0.8285], ["O", 0.9492, 0.8423, 0.0573]]}, "structure_after_r2scan": {"lattice_angstrom": [[10.948, 0.024, -0.081], [0.024, 11.472, 0.097], [-0.081, 0.097, 11.194]], "sites_fractional": [["Hf", 0.7139, 0.4881, 0.6675], ["O", 0.8798, 0.4228, 0.6368], ["O", 0.3204, 0.5413, 0.8889], ["O", 0.3106, 0.0138, 0.8486], ["Hf", 0.3049, 0.8963, 0.4359], ["Hf", 0.7237, 0.631, 0.9131], ["Hf", 0.382, 0.2225, 0.4002], ["Hf", 0.3782, 0.5408, 0.5722], ["O", 0.9085, 0.6242, 0.8793], ["O", 0.6866, 0.942, 0.1318], ["O", 0.6821, 0.6577, 0.7267], ["Hf", 0.111, 0.6554, 0.3814], ["O", 0.3902, 0.3644, 0.5343], ["O", 0.139, 0.8439, 0.3629], ["O", 0.1644, 0.4222, 0.09], ["Hf", 0.9898, 0.9593, 0.3713], ["Hf", 0.3485, 0.0252, 0.685], ["O", 0.7638, 0.0939, 0.5824], ["Hf", 0.7402, 0.3141, 0.9746], ["O", 0.7791, 0.642, 0.0863], ["O", 0.8965, 0.6101, 0.3196], ["O", 0.6751, 0.8253, 0.5111], ["O", 0.1654, 0.583, 0.2296], ["O", 0.4749, 0.0804, 0.0668], ["O", 0.2184, 0.5181, 0.6747], ["Hf", 0.563, 0.7636, 0.64], ["O", 0.9254, 0.8819, 0.5236], ["O", 0.7285, 0.8088, 0.9347], ["Hf", 0.8254, 0.7313, 0.446], ["Hf", 0.0295, 0.9265, 0.6612], ["Hf", 0.2384, 0.6584, 0.7847], ["O", 0.7152, 0.4559, 0.8557], ["O", 0.514, 0.6409, 0.5065], ["O", 0.2507, 0.2042, 0.0002], ["Hf", 0.486, 0.4538, 0.8937], ["Hf", 0.9078, 0.4634, 0.4574], ["O", 0.8332, 0.237, 0.827], ["Hf", 0.1914, 0.3481, 0.7265], ["O", 0.3596, 0.3156, 0.7928], ["O", 0.559, 0.2831, 0.9176], ["Hf", 0.8818, 0.2454, 0.2322], ["O", 0.1696, 0.6812, 0.9614], ["O", 0.8781, 0.8388, 0.3049], ["O", 0.7553, 0.567, 0.505], ["O", 0.4123, 0.5967, 0.1895], ["Si", 0.9021, 0.1126, 0.8604], ["Hf", 0.5018, 0.278, 0.6655], ["O", 0.7288, 0.198, 0.1287], ["O", 0.0854, 0.4726, 0.4171], ["O", 0.4988, 0.1573, 0.5292], ["O", 0.059, 0.2751, 0.6164], ["O", 0.2746, 0.6417, 0.4596], ["Hf", 0.4958, 0.4024, 0.2006], ["O", 0.1108, 0.7898, 0.7613], ["O", 0.6792, 0.7111, 0.2824], ["Hf", 0.6242, 0.0091, 0.5238], ["Hf", 0.0883, 0.2711, 0.0175], ["O", 0.8949, 0.8616, 0.7808], ["O", 0.6581, 0.4272, 0.1029], ["O", 0.6465, 0.9005, 0.7311], ["O", 0.422, 0.823, 0.3329], ["O", 0.4545, 0.9139, 0.5777], ["O", 0.1891, 0.2514, 0.4151], ["O", 0.9965, 0.1231, 0.9683], ["O", 0.0576, 0.0683, 0.5083], ["O", 0.321, 0.0564, 0.3879], ["Hf", 0.1586, 0.3956, 0.2741], ["O", 0.5877, 0.501, 0.3171], ["Hf", 0.8571, 0.2359, 0.6224], ["Hf", 0.5053, 0.6736, 0.3228], ["O", 0.3356, 0.3777, 0.2959], ["Hf", 0.7444, 0.5416, 0.2275], ["O", 0.9091, 0.081, 0.2822], ["Hf", 0.2704, 0.5601, 0.0705], ["O", 0.0638, 0.2589, 0.2096], ["O", 0.5154, 0.4686, 0.7003], ["O", 0.6779, 0.3143, 0.6343], ["Hf", 0.6062, 0.0818, 0.1859], ["O", 0.7855, 0.0279, 0.885], ["O", 0.3902, 0.6931, 0.6968], ["Hf", 0.7963, 0.8136, 0.1397], ["O", 0.89, 0.2782, 0.4518], ["O", 0.8383, 0.4055, 0.2914], ["O", 0.6218, 0.0308, 0.3569], ["O", 0.0909, 0.3547, 0.8581], ["O", 0.9844, 0.6594, 0.5133], ["O", 0.9008, 0.3292, 0.0606], ["O", 0.5486, 0.6043, 0.9431], ["Hf", 0.0031, 0.7567, 0.9137], ["O", 0.5092, 0.236, 0.2696], ["O", 0.2514, 0.1698, 0.6261], ["Hf", 0.4015, 0.1532, 0.9275], ["O", 0.4873, 0.1245, 0.7538], ["O", 0.4007, 0.4179, 0.0506], ["Si", 0.1336, 0.1867, 0.5307], ["O", 0.2141, 0.9234, 0.6037], ["O", 0.9703, 0.0807, 0.7339], ["Si", 0.7578, 0.9019, 0.8285], ["O", 0.9528, 0.8354, 0.0588]]}, "run_times": ["r²SCAN and HSE06 on the channel's crystal in our DFT code (8 atoms): 120 s on 16 vCPUs (Intel Xeon).", "melt, quench and vibrations of the glass with PET-MAD, 6 runs (99 atoms): 1,576 to 2,757 s each on 4 vCPUs (AMD EPYC).", "r²SCAN relaxation of the glass in our DFT code, 6 runs (99 atoms): 158 to 299 s each on 16 vCPUs (AMD EPYC, Intel Xeon).", "levels of the glass in our DFT code, once with HSE06 and twice with dielectric-dependent PBE0, 6 runs (99 atoms): 419 to 753 s each on 16 vCPUs (AMD EPYC, Intel Xeon).", "melt and quench of the insulator on the channel with PET-MAD, 10 runs (218 atoms): 478 to 1,137 s each on 16 vCPUs (AMD EPYC, Intel Xeon).", "r²SCAN relaxation of the stack in our DFT code, 10 runs (218 atoms): 146 to 485 s each on 16 vCPUs (AMD EPYC, Intel Xeon)."]}